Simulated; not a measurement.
{"formula": "Pb2VCl6", "space_group": "R-3", "property": "Bader charges", "method": {"name": "r²SCAN+U+rVV10 (U = 1 eV on V), with Bader's analysis of the density", "program": "our DFT code", "known_error": "In our tests on over 100 crystals, our DFT code's and VASP's mean charges of an element differed by 0.01 e in the median, and by about 0.3 e at most, in perchlorates, where our DFT code's match a calculation with all the electrons."}, "notes": ["A Bader charge is not an oxidation state: in a salt it's usually smaller, and in an alloy it also counts how the atoms share the space.", "Our own script averages the atoms' charges, and gives any maximum of the density on a bond between two like atoms of a non-metal or metalloid to those atoms.", "The values leave out spin–orbit coupling.", "The remaining notes are on the crystal's structure and ground state.", "In our tests on five chlorides and bromides, the gap in r²SCAN with a U was up to 1.5 eV too narrow.", "With spin–orbit coupling a gap in r²SCAN+U+rVV10 is usually too narrow, so it needn't be nearer the real one than the gap without.", "r²SCAN+U+rVV10 can choose the wrong magnetic order, or give one to a crystal that really has none."], "structure": {"cell": {"a": 6.998, "c": 16.758}, "sites": [["Pb", "6c", 0, 0, 0.2142], ["V", "3a", 0, 0, 0], ["Cl", "18f", 0.068, 0.3122, 0.0871]], "relaxed_in": "r²SCAN+U+rVV10 (U = 1 eV on V)", "starting_structure": "a calculated one from the Alexandria database"}, "values": {"mean_charges_e": {"Pb": 1.35, "V": 1.43, "Cl": -0.69}, "mean_basin_volumes_Å3": {"Pb": 25.6, "V": 10.9, "Cl": 29.1}}, "ground_state": {"method": "r²SCAN+U+rVV10", "program": "our DFT code", "energy_above_hull_meV_per_atom": 57, "magnetic_order": "antiferromagnetic"}, "run_times": {"this_property": ["Our DFT code, r²SCAN+U+rVV10 single point with Bader charges (18 atoms, 81 k-points, spin-polarised): 32 s on 16 vCPUs (Intel Xeon)."]}}